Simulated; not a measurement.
{"formula": "Bi7Ta3O18", "space_group": "P1", "property": "point defect", "of": {"defect": "Co on Ta's site", "site": ["Ta", "1a", 0.1915, 0.8427, 0.188]}, "method": {"name": "r²SCAN supercell at one k-point, searched from several starting structures in PBEsol, corrected for its size, and set against HSE06's band edges", "program": "VASP 6.6.1, with our DFT code for the band edges and the permittivity, and pydefect 0.10.1 for the correction", "known_error": "Twenty-nine levels of Ti to Cu, nearly all in tetrahedral semiconductors, were 0.2 eV from measured ones on average, but both in gaps of over 3.5 eV were 0.8 too high; formation energies were 0.5 eV off for Schottky and Frenkel pairs, nearly all in halides, and a like calculation of neutral oxygen vacancies was 0.8 eV off."}, "notes": ["Only the nearest neighbours are listed, so longer bonds may be left out. In such a compound of Bi and Ta, HSE06's gap may be too wide as well as too narrow, and the levels' depths err with it. The edges' error also passes into the formation energies of charged states, and of those with a shallow or localised carrier.", "The remaining notes are on the crystal's structure and ground state.", "With spin–orbit coupling a gap in r²SCAN is usually too narrow, so it needn't be nearer the real one than the gap without."], "caution": "Some of these results are doubtful; see the notes after them.", "structure": {"cell": {"a": 6.655, "b": 7.613, "c": 16.687, "alpha": 103.15, "beta": 94.23, "gamma": 90.06}, "sites": [["Bi", "1a", 0, 0, 0], ["Bi", "1a", 0.0025, 0.4811, 0.9764], ["Bi", "1a", 0.132, 0.0336, 0.5845], ["Bi", "1a", 0.1297, 0.5413, 0.6197], ["Bi", "1a", 0.2998, 0.9045, 0.7992], ["Bi", "1a", 0.3573, 0.3889, 0.7959], ["Bi", "1a", 0.4681, 0.7556, 0.016], ["Bi", "1a", 0.4751, 0.2534, 0.0173], ["Bi", "1a", 0.6162, 0.8046, 0.616], ["Bi", "1a", 0.6292, 0.2927, 0.5884], ["Bi", "1a", 0.669, 0.0984, 0.2009], ["Bi", "1a", 0.7206, 0.5939, 0.1897], ["Bi", "1a", 0.9013, 0.7033, 0.4116], ["Bi", "1a", 0.9587, 0.2159, 0.4048], ["Ta", "1a", 0.1915, 0.8427, 0.188], ["Ta", "1a", 0.1952, 0.341, 0.1902], ["Ta", "1a", 0.418, 0.4611, 0.4167], ["Ta", "1a", 0.4237, 0.9566, 0.4119], ["Ta", "1a", 0.828, 0.6462, 0.7936], ["Ta", "1a", 0.8334, 0.1417, 0.7908], ["O", "1a", 0.1228, 0.579, 0.7598], ["O", "1a", 0.1276, 0.1781, 0.7781], ["O", "1a", 0.1179, 0.505, 0.434], ["O", "1a", 0.1239, 0.9272, 0.4443], ["O", "1a", 0.1348, 0.5978, 0.2007], ["O", "1a", 0.1625, 0.3143, 0.0606], ["O", "1a", 0.1655, 0.739, 0.0616], ["O", "1a", 0.2421, 0.0777, 0.1605], ["O", "1a", 0.2882, 0.8222, 0.6656], ["O", "1a", 0.303, 0.9275, 0.2993], ["O", "1a", 0.3086, 0.9812, 0.9652], ["O", "1a", 0.3179, 0.3677, 0.2978], ["O", "1a", 0.316, 0.4717, 0.9347], ["O", "1a", 0.333, 0.3243, 0.6473], ["O", "1a", 0.3575, 0.2192, 0.4375], ["O", "1a", 0.4568, 0.9779, 0.5372], ["O", "1a", 0.4601, 0.563, 0.5369], ["O", "1a", 0.4711, 0.6983, 0.3952], ["O", "1a", 0.4912, 0.3664, 0.156], ["O", "1a", 0.4913, 0.7872, 0.1577], ["O", "1a", 0.5472, 0.1005, 0.8026], ["O", "1a", 0.553, 0.7032, 0.8035], ["O", "1a", 0.6449, 0.0378, 0.0725], ["O", "1a", 0.6947, 0.0068, 0.4012], ["O", "1a", 0.6992, 0.4034, 0.4058], ["O", "1a", 0.7378, 0.5294, 0.0644], ["O", "1a", 0.7766, 0.5397, 0.6687], ["O", "1a", 0.7744, 0.1382, 0.6723], ["O", "1a", 0.798, 0.41, 0.8208], ["O", "1a", 0.8812, 0.7813, 0.5385], ["O", "1a", 0.8872, 0.8817, 0.764], ["O", "1a", 0.9038, 0.1604, 0.912], ["O", "1a", 0.9113, 0.8939, 0.197], ["O", "1a", 0.9153, 0.2987, 0.2016], ["O", "1a", 0.9311, 0.7474, 0.9066], ["O", "1a", 0.9693, 0.2572, 0.533]], "relaxed_in": "r²SCAN", "starting_structure": "a measured one from the Crystallography Open Database"}, "values": {"host_band_gap_eV": 3.66, "stable_charges": [0, -1, -2, -3], "further_charges_may_be_stable": true, "transition_levels": [{"charges": "0/-1", "above_valence_band_eV": 0.12, "below_conduction_band_eV": 3.55}, {"charges": "-1/-2", "above_valence_band_eV": 0.91, "below_conduction_band_eV": 2.75}, {"charges": "-2/-3", "above_valence_band_eV": 1.94, "below_conduction_band_eV": 1.73}], "formation_energy_with_fermi_level_at_valence_band_top_eV": {"0": 2.94, "-1": 3.05, "-2": 3.96, "-3": 5.89}, "formation_energy_with_fermi_level_in_mid_gap_eV": 0.3, "growth_for_these_energies": {"favours_the_defect": "most", "chemical_potentials_from_elements_at_0_K_eV": {"Co": -1.72, "Ta": -8.61}, "in_equilibrium_with": ["O₂ gas at 1000 K and 1 bar", "solid Bi₃TaO₇ (structure by analogy)", "solid Co₃O₄ from the Materials Project"]}, "unpaired_electrons": {"0": 2, "-1": 1, "-2": 0, "-3": 3}, "capture_of_a_carrier": {"charge_before": -1, "captures": "electron", "zero_phonon_line_eV": 2.75, "relaxation_energy_eV": 0.54, "mean_phonon_energy_meV": 69, "huang_rhys_factor": 7.8, "classical_barrier_to_nonradiative_capture_eV": 2.27, "emission_peak_if_radiative_eV": 2.21, "emission_width_at_300_K_eV": 0.49}}, "ground_state": {"method": "r²SCAN", "program": "our DFT code", "energy_above_hull_meV_per_atom": 3, "magnetic_order": "none"}, "notes_on_the_results": {"notes": ["Charges from 0 to −4 were calculated, in a supercell of 112 atoms whose images lie 10.1 Å apart. There, at one mean-value k-point, away from Γ, VASP relaxed 23 defect structures with PBEsol, and then, with r²SCAN, the best at each charge that the defect held. A relaxation stops, often at its first step in the second functional, once it is predicted to gain under 4 meV more in the first or 8 meV in the second, and that gain is counted. One that runs out of steps may have up to 50 meV left. The size correction (after Kumagai and Oba) uses a static permittivity of 36 to 100 by axis. Of three sites it is on the one that is lowest at a charge of −2, by 0.25 and 0.41 eV in PBEsol. Its other charges were started only there, and on another site its levels may differ. Of the six sites that Ta has, only three were calculated.", "Aligned by the mean electrostatic potential, HSE06's valence-band top lies 0.47 eV below r²SCAN's, and its conduction-band bottom 0.21 eV above r²SCAN's, whose gap is 2.98 eV with the supercell's settings. These values leave out spin–orbit coupling, which narrows the ground state's gap by 0.33 eV. Unless it is said below, a deep level stays put while those edges move, so its depth changes by that edge's shift.", "At a charge of 0 the hole has a wide orbital made of the band's own states, so that hole's energy is counted from the valence-band top, and moves with it from r²SCAN to HSE06.", "At a charge of −2, it has 6 O at 1.93 to 1.96 Å, where Ta had 6 O at 1.91 to 2.11 Å. At a charge of −3, with three unpaired electrons and 90% of the atoms' spin on one Co, it has 6 O at 2.00 to 2.17 Å, where Ta had 6 O at 1.91 to 2.11 Å. At a charge of −1, with one unpaired electron and 73% of the atoms' spin on one Co, it has 6 O at 1.87 to 1.95 Å, where Ta had 6 O at 1.91 to 2.11 Å. At a charge of 0, with two unpaired electrons and 44% of the atoms' spin on one Co, it has 6 O at 1.86 to 1.95 Å, where Ta had 6 O at 1.91 to 2.11 Å.", "These energies put the crystal 3 meV per atom above its competing phases of other formulas, which is within the functional's error, so it is taken as level with them, which narrows the chemical potentials' range or fixes them.", "At a charge of −1 the defect can capture an electron from the conduction-band bottom, which frees 2.75 eV. The atoms then move, by 2.2 amu^½ Å in mass-weighted distance, and give 0.54 eV to phonons, so the emission peaks at 2.21 eV. Of that relaxation, 0.22 eV is the correction for the cell's size, mostly for the ions' polarisation beyond it. The motion and its forces are only those within the cell. By the forces that set off that motion, the phonons' mean energy is 69 meV, and so the Huang–Rhys factor is 7.8. That makes the band 0.46 eV wide at half its height in the cold, and 0.49 eV at 300 K. The two states' parabolas cross 2.3 eV up, which is the classical barrier to capture without light. Any error in HSE06's gap passes into these energies. Stiff modes rule the phonons' mean energy, so the Huang–Rhys factor is a lower bound. This isn't the light of a transition within Co's own d or f shells, which wasn't calculated. The electron is taken from its band's edge, though by this method it first traps itself in this crystal, by 0.36 eV, which would lower the zero-phonon line by as much. In our tests in GaN, this method's emission peaks were 0.15 to 0.9 eV too low.", "Where Co has a partly filled d or f shell, its levels are less sure, since r²SCAN misplaces such a shell. No run was made at a positive charge, since the search stops where PBEsol shows no level of the defect's own for more holes, so such a state isn't ruled out.", "With the Fermi level at the valence-band top, the formation energy is 11.16 eV at a charge of −4. By these runs that charge is never stable, and in a larger cell the defect may not keep it.", "O₂ is taken as no richer than at 1000 K and 1 bar, and all else is at 0 K. With the Fermi level less than 1.70 eV below the conduction-band bottom its energy is below zero, so it would form until it had pushed the Fermi level back.", "The remaining notes are on the crystal's structure and ground state.", "The ground state's band edges weren't searched for again with spin–orbit coupling, so its gap with that may be too wide.", "Without spin–orbit coupling, a wide gap in r²SCAN of an oxide of Bi is typically within about 10% of the measured edge of absorption."]}, "run_times": {"this_property": ["Our DFT code, r²SCAN single point (56 atoms, 12 k-points): 28 s on 16 vCPUs (AMD EPYC).", "Our DFT code, HSE06 single point with band energies (56 atoms, 9 k-points, bands at 3 k-points): 6.4 min on 32 vCPUs (AMD EPYC).", "Our DFT code, r²SCAN single point with band energies (56 atoms, 32 k-points, bands at 4 k-points): 45 s on 16 vCPUs (AMD EPYC).", "Our DFT code, r²SCAN DFPT Γ-point phonons, permittivity and Born charges with their ground state (56 atoms, 12 k-points, further k-points of its own for the field's response): 12 min on 16 vCPUs (AMD EPYC).", "pydefect, finite-size charge corrections, 26 runs: 2 to 4 s each on 4 vCPUs (AMD EPYC), summing to 75 s.", "Its runs, timed or not, include those on the perfect crystal, and any on an element, but not those behind its hull of competing phases."]}}